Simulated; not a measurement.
{"formula": "NaSr3TaS6", "space_group": "R-3c", "property": "relaxed structure and formation energy", "method": {"name": "r²SCAN", "program": "dft", "known_error": "On compounds other than oxides and halides in our tests, it missed measured formation enthalpies by 0.06 eV per atom and volumes by 1.6% on average. Its competing phases and elements may have used any of our builds. Put on one zero, their energies agreed within 0.13 meV per atom in nine of ten, but about one magnetic run in fifty ended in another state."}, "notes": ["A learned potential took the relaxation's first steps, and DFT finished it. No distortion of lower symmetry was looked for, except any that an order of spins or orbitals brings, so the crystal may be unstable against one.", "The values with spin–orbit coupling rest on a further run, with no atom moved. All the others leave it out.", "The hull is built from a list of measured and predicted phases of these elements, in the same method. Most of those were relaxed by a learned potential and then loosely by DFT, which in a few left the potential's cell as it was.", "In our tests the cohesive energies of 22 transition metals missed by 0.4 eV per atom on average, and a compound carries its elements' errors in proportion.", "Our list of phases has no other structure of this formula, so none was compared.", "The gap in r²SCAN is typically 20 to 30% too narrow, by our tests.", "With spin–orbit coupling a gap in r²SCAN is usually too narrow, so it needn't be nearer the real one than the gap without."], "structure": {"cell": {"a": 11.465, "c": 13.835}, "sites": [["Na", "6a", 0, 0, 0.25], ["Sr", "18e", 0.3735, 0, 0.25], ["Ta", "6b", 0, 0, 0], ["S", "36f", 0.0292, 0.1878, 0.3967]], "relaxed_in": "r²SCAN", "before_relaxation": {"source": "a guess, made by putting other elements into another crystal's structure, and relaxing or resizing it with learned potentials", "space_group": "R-3c", "cell": {"a": 11.459, "c": 13.813}, "sites": [["Na", "6a", 0, 0, 0.25], ["Sr", "18e", 0.374, 0, 0.25], ["Ta", "6b", 0, 0, 0], ["S", "36f", 0.0289, 0.1883, 0.3963]]}}, "values": {"formation_energy_eV_per_atom": -1.915, "energy_above_hull_meV_per_atom": 6, "cohesive_energy_eV_per_atom": 4.84, "band_gap_eV": 1.64, "gap_is_direct": false, "least_direct_gap_eV": 1.66, "density_g_per_cm3": 4.17, "volume_Å3_per_atom": 23.86, "magnetic_order": "none", "formation_energy_with_spin_orbit_eV_per_atom": -1.914, "band_gap_with_spin_orbit_eV": 1.49, "least_direct_gap_with_spin_orbit_eV": 1.49, "dimensions_of_bonding": 3, "is_polar": false, "nearest_neighbours_Å": {"Ta–S": 2.46, "Na–S": 2.85, "Sr–S": 3.04}, "neighbours": {"Na": "6 S at 2.85 Å [distorted NaS₆ trigonal prism]", "Sr": "8 S (2 at 3.04, 4 at 3.08 and 2 at 3.22 Å)", "Ta": "6 S at 2.46 Å [TaS₆ octahedron]", "S": "1 Ta at 2.46 Å, 1 Na at 2.85 Å and 4 Sr (1 at 3.04, 2 at 3.08 and 1 at 3.22 Å)"}, "shortest_distances_of_other_pairs_Å": {"Na–Ta": 3.46, "Sr–Ta": 3.79}, "lowest_mixture_of_other_formulas": [{"formula": "Sr17Ta10S42", "space_group": "P1", "share_of_atoms": 0.418, "formation_energy_eV_per_atom": -1.809, "structure_is_from": "the Materials Project"}, {"formula": "SrS", "space_group": "Fm-3m", "share_of_atoms": 0.339, "formation_energy_eV_per_atom": -2.464, "structure_is_from": "the Materials Project"}, {"formula": "Na3TaS4", "space_group": "Fdd2", "share_of_atoms": 0.242, "formation_energy_eV_per_atom": -1.355, "structure_is_from": "the Materials Project"}], "energy_above_that_mixture_meV_per_atom": 6}, "notes_on_the_results": {"notes": ["Through its 6 S, Na shares faces with 2 Ta, edges with 9 Sr, and corners with 6 Sr. Through its 8 S, Sr shares faces with 4 Sr and 2 Ta, edges with 3 Na and 4 Sr, and corners with 2 Na, 4 Sr and 2 Ta. Through its 6 S, Ta shares faces with 2 Na and 6 Sr, and corners with 6 Sr.", "The formation energy is relative to bcc Na, fcc Sr (ferromagnetic in r²SCAN, unlike the real metal; the moments lower that metal by about 8 meV per Sr atom), bcc Ta and orthorhombic S₈.", "The relaxed crystal is itself among the listed phases, one built by analogy with a form of NaSr₃TaO₆.", "No moments survive from a start with parallel spins.", "The band gap is indirect, from the zone-boundary point k = (0.5, 0.5, 0) to Γ. The least direct gap lies at Γ. Here k is in the reciprocal axes of the conventional cell."]}, "run_times": {"relaxation_and_ground_state": ["The learned potential PET-MAD, first guess at the structure, which DFT may not use (22 atoms): 11 s on 4 vCPUs (AMD EPYC).", "r²SCAN single point, 2 runs (22 atoms, 3×3×3 k-mesh): 16 s and 25 s (spin-polarised) on 4 vCPUs (Intel Xeon).", "r²SCAN single point (22 atoms, 108 k-points): 26 s on 16 vCPUs (Intel Xeon).", "r²SCAN relaxation (22 atoms, 3×3×3 k-mesh, 4 steps): 10 s on 16 vCPUs (Intel Xeon).", "r²SCAN single point with band energies (22 atoms, 3×3×3 k-mesh, bands at 27 k-points): 9 s on 16 vCPUs (Intel Xeon).", "r²SCAN single point with band energies (22 atoms, 3×3×3 k-mesh, bands at 9 k-points): 22 s on 4 vCPUs (Intel Xeon).", "r²SCAN+SOC single point with band energies, 2 runs (22 atoms, 3×3×3 k-mesh): 25 s (with a search for the band edges over many further k-points) and 46 s (bands at 8 k-points) on 16 vCPUs (Intel Xeon).", "Together these used 36 vCPU-minutes."]}}